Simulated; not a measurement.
{"formula": "AgSb2F12", "space_group": "P-1", "property": "orbital make-up of the electronic states", "method": {"name": "r²SCAN+rVV10, with Löwdin's projections of the states", "program": "our DFT code", "known_error": "In our tests on 61 crystals, our DFT code and VASP agreed within 0.05 eV on a centre and 1 point on a share nine times in ten, but another choice of orbitals often changes a share by 10 to 60% of itself, and typically moves a centre by 0.1 eV, or by 0.3 for an early metal's d and 0.7 for a metal's p."}, "notes": ["Our DFT code projects the states on free atoms' orbitals, made orthogonal by Löwdin's method, and our own script averages over energy, so counts and shares are approximate.", "A shell's centre is the mean energy of the middle 80% of its filled states, over all its element's atoms, and its marks are the means around their 10% and 90% points. Its count includes its share of the bonds, so a formally empty shell has one too.", "What a shell has below the lowest energy that is counted, as in the 2s bands of N, O and F, is left out, so its count can be short.", "Energies are from the valence-band top, and states are counted down to −12 eV, or −17 for Sb 5s. A shell may have gaps between its marks, so its centre is a mean and needn't be a level. Weight in a distant band can pull a mark far out, and the centre too.", "The shares of the highest filled and the lowest empty state are means over any states that are degenerate with them. Those within 0.3 eV can differ, since a flatter band nearby can outweigh that state.", "The rest of the states lies in shells that aren't named, such as most elements' outer s, or in no orbital, as between the atoms. Most metals' empty p shells aren't projected on, so their neighbours' counts and shares take in part of that weight.", "These states are calculated without spin–orbit coupling, which would split Sb 5p.", "The remaining notes are on the crystal's structure and ground state.", "Without a U, the gap in r²SCAN+rVV10 of a compound with moments on an open d shell can be several times too narrow.", "r²SCAN+rVV10 can choose the wrong magnetic order, or give one to a crystal that really has none."], "caution": "The crystal's structure or ground state is in some doubt; see the notes after the results.", "structure": {"cell": {"a": 5.009, "b": 5.343, "c": 8.516, "alpha": 76.8, "beta": 89.73, "gamma": 68.05}, "sites": [["Ag", "1a", 0, 0, 0], ["Sb", "2i", 0.2392, 0.5262, 0.7273], ["F", "2i", 0.1508, 0.2515, 0.2742], ["F", "2i", 0.1736, 0.2761, 0.6275], ["F", "2i", 0.1991, 0.2896, 0.9353], ["F", "2i", 0.3068, 0.7428, 0.8704], ["F", "2i", 0.3091, 0.7526, 0.546], ["F", "2i", 0.3623, 0.6955, 0.2214]], "relaxed_in": "r²SCAN+rVV10", "starting_structure": "a measured one from the Crystallography Open Database"}, "values": {"filled_shells": {"Ag 4d": {"electrons_per_atom": 9.3, "centre_eV": -1.97, "lower_mark_eV": -4.6, "upper_mark_eV": -0.3}, "Sb 5s": {"electrons_per_atom": 0.6, "centre_eV": -7.77, "lower_mark_eV": -7.9, "upper_mark_eV": -6.4}, "Sb 5p": {"electrons_per_atom": 0.8, "centre_eV": -4.37, "lower_mark_eV": -5.3, "upper_mark_eV": -2.3}, "F 2p": {"electrons_per_atom": 5.6, "centre_eV": -2.46, "lower_mark_eV": -5.0, "upper_mark_eV": -1.1}}, "shares_within_0.3_eV_of_the_valence_band_top_percent": {"Ag 4d": 62, "F 2p": 35, "the rest": 3}, "shares_within_0.3_eV_of_the_conduction_band_bottom_percent": {"Ag 4d": 64, "F 2p": 33, "the rest": 3}, "shares_of_the_highest_filled_state_percent": {"Ag 4d": 63, "F 2p": 34, "the rest": 3}, "shares_of_the_lowest_empty_state_percent": {"Ag 4d": 64, "F 2p": 33, "Sb 5s": 1, "Sb 5p": 1, "the rest": 3}}, "ground_state": {"method": "r²SCAN+rVV10", "program": "our DFT code", "energy_above_hull_meV_per_atom": 0, "magnetic_order": "antiferromagnetic", "kind_of_order_is_decided_in_this_method": false}, "notes_on_the_results": {"notes": ["The remaining notes are on the crystal's structure and ground state.", "Its volume ends 7% smaller than in the measured structure from which it began. The calculation leaves out thermal and zero-point expansion.", "The magnetic order is undecided, since the lowest states are too close to rank with confidence.", "The gap depends on the order: in r²SCAN+rVV10 and on the same k-points, another state, with a net moment of 1.0 μB per formula unit, has a gap that is 0.10 eV narrower."]}, "run_times": {"this_property": ["Our DFT code, r²SCAN+rVV10 single point with density of states (30 atoms, 60 k-points, 490-point k-mesh for the density of states, spin-polarised): 70 s on 16 vCPUs (AMD EPYC)."]}}